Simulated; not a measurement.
{"formula": "CrMnCoGe", "space_group": "F-43m", "property": "relaxed structure and formation energy", "method": {"name": "r²SCAN", "program": "dft", "known_error": "On magnetic metals in our tests, it missed measured formation enthalpies by 0.08 eV per atom and volumes by 2% on average. Its competing phases and elements may have used any of our builds. Put on one zero, their energies agreed within 0.13 meV per atom in nine of ten, but about one magnetic run in fifty ended in another state."}, "notes": ["A learned potential took the relaxation's first steps, and DFT finished it. No distortion of lower symmetry was looked for, except any that an order of spins or orbitals brings, so the crystal may be unstable against one.", "The hull is built from a list of measured and predicted phases of these elements, in the same method. Most of those were relaxed by a learned potential and then loosely by DFT, which in a few left the potential's cell as it was.", "In our tests the cohesive energies of 22 transition metals missed by 0.4 eV per atom on average, and a compound carries its elements' errors in proportion.", "The states at the Fermi level are averaged over about 0.1 eV.", "Our list of phases has no other structure of this formula, so none was compared.", "r²SCAN puts the magnetic metals Cr, Fe and Co too low in energy beside many of their compounds, so one that has been made can seem unstable, most of all where that element is among its competing phases. In our tests, the formation energies of CoSb, Co₂P, Zr₂Co, HfCo₂, FeGe, FeSi and Cr₃Si lay about 0.1 to 0.2 eV per atom above measured ones, but those of Pt's alloys with Cr or Fe (CrPt₃, FePt, FePt₃ and Fe₃Pt) lay about as far below.", "r²SCAN can give a metal moments that are too large, or that the real one lacks, and can choose the wrong order."], "structure": {"cell": {"a": 5.872}, "sites": [["Cr", "4a", 0, 0, 0], ["Mn", "4c", 0.25, 0.25, 0.25], ["Co", "4b", 0.5, 0.5, 0.5], ["Ge", "4d", 0.75, 0.75, 0.75]], "relaxed_in": "r²SCAN", "before_relaxation": {"source": "a calculated one from the Open Quantum Materials Database", "space_group": "F-43m", "cell": {"a": 5.795}, "sites": [["Cr", "4a", 0, 0, 0], ["Mn", "4c", 0.25, 0.25, 0.25], ["Co", "4b", 0.5, 0.5, 0.5], ["Ge", "4d", 0.75, 0.75, 0.75]]}}, "values": {"formation_energy_eV_per_atom": -0.187, "energy_above_hull_meV_per_atom": 0, "cohesive_energy_eV_per_atom": 4.02, "band_gap_eV": 0.0, "states_at_fermi_level_per_eV_per_atom": 0.26, "unenhanced_sommerfeld_coefficient_mJ_per_K2_per_mol_of_atoms": 0.62, "density_g_per_cm3": 7.82, "volume_Å3_per_atom": 12.65, "magnetic_order": "ferrimagnetic", "kind_of_order_is_decided_in_this_method": true, "net_moment_μB_per_formula_unit": 2.0, "dimensions_of_bonding": 3, "is_polar": false, "nearest_neighbours_Å": {"Cr–Ge": 2.54, "Cr–Mn": 2.54, "Mn–Co": 2.54}, "neighbours": {"Cr": "4 Mn at 2.54 Å, 4 Ge at 2.54 Å and 6 Co at 2.94 Å", "Mn": "4 Co at 2.54 Å, 4 Cr at 2.54 Å and 6 Ge at 2.94 Å", "Co": "4 Mn at 2.54 Å, 4 Ge at 2.54 Å and 6 Cr at 2.94 Å", "Ge": "4 Cr at 2.54 Å, 4 Co at 2.54 Å and 6 Mn at 2.94 Å"}, "lowest_mixture_of_other_formulas": [{"formula": "MnCoGe", "space_group": "Ima2", "share_of_atoms": 0.75, "formation_energy_eV_per_atom": -0.242, "structure_is_by_analogy": true}, {"formula": "Cr", "share_of_atoms": 0.25}], "energy_above_that_mixture_meV_per_atom": -5}, "notes_on_the_results": {"notes": ["The formation energy is relative to antiferromagnetic bcc Cr, antiferromagnetic δ-Mn (lower in r²SCAN than its usual form), ferromagnetic fcc Co (lower in r²SCAN than its usual form) and diamond Ge.", "It has no gap, as the valence and conduction bands overlap, by at least 0.63 eV."]}, "run_times": {"relaxation_and_ground_state": ["The learned potential PET-OMat, first guess at the structure, which DFT may not use (4 atoms): 6 s on 4 vCPUs (AMD EPYC).", "r²SCAN single point, 11 runs (spin-polarised): from 6 s (4 atoms, 1,024 k-points, light settings) to 20 s (8 atoms, 512 k-points, light settings) on 4 vCPUs (AMD EPYC), summing to 2.2 min.", "r²SCAN relaxation, 2 runs (4 atoms, 9×9×9 k-mesh, spin-polarised): 12 s (5 steps) and 14 s (6 steps) on 4 vCPUs (AMD EPYC).", "r²SCAN relaxation, 3 runs (spin-polarised): from 9 s (4 atoms, 16×16×16 k-mesh, 2 steps) to 30 s (8 atoms, 392 k-points, 8 steps) on 16 vCPUs (AMD EPYC), summing to 51 s.", "r²SCAN single point with band energies, 3 runs (4 atoms, 16×16×16 k-mesh, spin-polarised): from 16 s (bands at 11 k-points) to 21 s (bands at 145 k-points) on 4 vCPUs (AMD EPYC), summing to 55 s.", "r²SCAN single point with band energies (4 atoms, 16×16×16 k-mesh, bands at 470 k-points, spin-polarised): 12 s on 16 vCPUs (AMD EPYC).", "Together these used 32 vCPU-minutes."]}}